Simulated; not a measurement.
{"formula": "Cu2ZnInSe4", "space_group": "I-42m", "property": "plasma frequency and Fermi velocity", "method": {"name": "r²SCAN", "program": "The DFT code and BoltzTraP2 26.3.1", "known_error": "In our tests on 28 metals, its plasma frequencies missed the measured ones by 13% in the median and were mostly too high, most of all in the magnets Fe and FeSn, at 1.7 and 2.6 times the measured."}, "notes": ["BoltzTraP2 interpolated the bands from 105 irreducible k-points. The sums over the Fermi surface are at 300 K, without spin–orbit coupling. The plasma frequency is Drude's, unscreened. All electrons are taken to have one mean free path λ, which isn't calculated. Correlations that make electrons heavier are left out."], "values": {"plasma_frequency_eV": 2.8, "rms_fermi_velocity_1e5_m_per_s": 3.64, "resistivity_times_mean_free_path_1e-16_ohm_m2": 24.7, "lowest_plasma_frequency_eV": 2.56, "highest_plasma_frequency_eV": 2.91, "resistivity_times_mean_free_path_along_best_axis_1e-16_ohm_m2": 23.7, "resistivity_times_mean_free_path_along_worst_axis_1e-16_ohm_m2": 26.8}, "structure": {"cell": {"a": 5.668, "c": 11.435}, "sites": [["Cu", "4d", 0, 0.5, 0.25], ["Zn", "2a", 0, 0, 0], ["In", "2b", 0, 0, 0.5], ["Se", "8i", 0.2382, 0.2382, 0.1343]], "relaxed_in": "r²SCAN", "starting_structure": "a calculated one from the Alexandria database"}, "ground_state": {"method": "r²SCAN", "program": "dft", "energy_above_hull_meV_per_atom": 17, "magnetic_order": "none"}, "notes_on_the_results": {"notes": ["The plasma frequency is 2.91 eV in the ab plane and 2.56 along c, with a root mean square of 2.80. On their own k-mesh, these sums have 0.52 states per eV and atom at the Fermi level.", "The resistivity times λ is 23.7 × 10⁻¹⁶ Ω m² in the ab plane and 26.8 along c, with a harmonic mean of 24.7."]}, "run_times": {"this_property": ["r²SCAN single point with band energies, 2 runs (8 atoms, 245 k-points): 22 s (bands at 46 k-points) and 35 s (bands at 105 k-points) on 4 vCPUs (AMD EPYC).", "r²SCAN single point with band energies (8 atoms, 245 k-points, bands at 320 k-points): 19 s on 16 vCPUs (AMD EPYC).", "BoltzTraP2, band interpolation and Boltzmann transport, 2 runs (8 atoms, 3 bands): 2 s (46 irreducible k-points) and 2 s (105 irreducible k-points) on 4 vCPUs (AMD EPYC).", "Together these used 9.1 vCPU-minutes."]}}